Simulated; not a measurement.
{"film": "phosphosilicate glass with one P to eight Si", "guest": "Ru", "method": "Plane-wave PAW DFT in our DFT code, at Γ, in fixed periodic cells with one added atom of the guest. Many starts were proposed by a learned potential, and r²SCAN found every structure here, with a cutoff of 330 eV, coarse grids and a held total spin. Energies are single points at those structures, with a free spin and the program's search for lower electronic states, in r²SCAN, r²SCAN+rVV10 and PBEsol at 570 eV, and in HSE06 and DD-PBE0 at 510 eV. (The cutoffs are smooth, and the program's warnings quote their upper ends, 10% higher.) Another method may prefer another site, spin or path than r²SCAN's. DD-PBE0 is PBE0 with 1/ε∞ of exact exchange, here 0.46. A full shell with a wide gap was tested for a magnetic state only in r²SCAN. There is no spin–orbit coupling, and no thermal or zero-point term. A cell's highest filled and lowest empty Kohn–Sham levels are given where they lie at the guest, shifted for its images, which can put them outside the gap.", "cells": "The film is modelled by 5 periodic cells, with no surface, which were chosen from 12 for a low energy and a wide gap. Each was built from chosen groups, with no dangling bond, by Wooten, Winer and Weaire's bond switching on our own rough springs, at a chosen 2.2 g/cm³, so its chemistry is assumed, and a deposited film has more defects. The learned potential PET-MAD-S 1.6 then relaxed each, with or without a brief anneal, and kept whichever of 50 or more local disturbances lowered it, and r²SCAN+rVV10 relaxed it to zero stress. This record uses 3 of them.", "check_against_measurements": "We found no measured energy of solution or charge level to check these against. Ten ions' bonds in silica, two silicate glasses and As₂Se₃ were a mean of 3.7% from those in X-ray absorption, and mostly too long, which missed our mark of 3%. The measured ions have compensating charges nearby, which these lack, and six are in a glass of another composition.", "known_errors": "Cells scatter by a median 0.14 eV, and in 10 trials another seed's first search moved the stablest energy by a mean of 0.15 eV (each about 6% of a typical one), and at worst by 0.65 eV. In cells four times as large, 9 energies at charge +1 moved by a mean of 0.02 eV (about 1%), 16 at +2 by 0.10 eV (2%), and 10 at higher charges by 0.25 eV (5%), and at worst by 0.53 eV. About a tenth of charged sites have a potential that is centred away from the guest, and can be further off. VASP's r²SCAN, at the same structures, differed from 21 energies of solution by a mean of 0.04 eV (1.5%). A search twice as hard found a site over 0.1 eV lower for 16 of 81 charges, and ended that much higher for 3. Real films have rarer and deeper sites, and other defects, than a few small cells do, and their density may differ.", "film_alone": {"atoms_in_a_cell": {"Si": 32, "P": 4, "O": 74}, "density_g_per_cm3": 2.31, "r²SCAN_permittivity_at_Γ_as_a_median_of_three_cells": {"static": 4.0, "optical": 2.19}, "gap_at_Γ_eV": {"r²SCAN": 6.0, "r²SCAN+rVV10": 5.88, "PBEsol": 5.3, "HSE06": 7.1, "DD-PBE0": 10.04}}, "definitions": "An energy of solution is that of moving one atom from its own crystal (hcp Ru, relaxed in each semilocal method on a dense mesh), or from the vacuum, to the lowest site found in a cell. Any electrons go to or from the middle of that method's gap. A real contact sets another Fermi level, and each eV higher adds the charge × 1 eV, so a negative energy needn't mean that the metal dissolves. A charge is the whole cell's, and needn't be the guest's oxidation state. Its images are corrected by Kumagai and Oba's scheme. Charges from −1 to +3 were tried. A learned potential relaxed over 100 starts in a cell, in its voids and its bonds, and at each charge r²SCAN relaxed the lowest few and some others. In cell 3 r²SCAN also started from low sites found there for Pt. The guest replaces no atom, so a slow reaction with the film could end lower. A charge has values only if r²SCAN leaves no loose electron, hole or spin in the film in at least half of the cells, though the film's own bonds may take up or give a pair of electrons. A level under 0 or over the gap lies in a band. Two of the film's atoms count as bonded up to 0.33 Å over their covalent radii's sum, unless both are Si, Ge, B or P and they share two or more N, O or C neighbours. A bond is listed as broken or made only if their distance also changes by over 0.5 Å, and a metal's contacts with metals, Si or Ge aren't listed.", "stablest_charge_at_mid-gap": {"r²SCAN": "0", "r²SCAN+rVV10": "0", "PBEsol": "0", "HSE06": "+1", "DD-PBE0": "+1"}, "its_mean_energy_of_solution_eV": {"from_its_crystal": {"r²SCAN": 4.18, "r²SCAN+rVV10": 4.2, "PBEsol": 4.88}, "from_the_free_atom": {"r²SCAN": -2.09, "r²SCAN+rVV10": -2.47, "PBEsol": -2.88, "HSE06": -1.87, "DD-PBE0": -2.29}}, "references'_moments_μB": {"the_free_atom": 4.0}, "mean_charge_levels_over_the_valence_edge_eV": {"r²SCAN": {"+3/+2": -0.24, "+2/+1": 1.69, "+1/0": 2.89, "0/−1": 4.05}, "r²SCAN+rVV10": {"+3/+2": -0.23, "+2/+1": 1.69, "+1/0": 2.87, "0/−1": 4.03}, "PBEsol": {"+3/+2": 0.03, "+2/+1": 1.51, "+1/0": 1.92, "0/−1": 3.52}, "HSE06": {"+3/+2": 0.4, "+2/+1": 2.54, "+1/0": 3.95, "0/−1": 5.17}, "DD-PBE0": {"+3/+2": 1.74, "+2/+1": 4.35, "+1/0": 6.3, "0/−1": 7.39}}, "methods_agree_on": {"the_stablest_charge": false, "the_sign_from_its_crystal": true, "the_sign_from_the_free_atom": true}, "by_charge": {"−1": {"mean_from_its_crystal_eV": {"r²SCAN": 5.22, "r²SCAN+rVV10": 5.29, "PBEsol": 5.75}, "mean_from_the_free_atom_eV": {"r²SCAN": -1.05, "r²SCAN+rVV10": -1.38, "PBEsol": -2.01, "HSE06": 0.16, "DD-PBE0": 1.36}, "r²SCAN_lowest_sites": {"cell 1": {"from_its_crystal_eV": 4.72, "charge_correction_in_that_eV": 0.37, "film's_bonds_changed": {"broken": {"P–O": 2}}, "neighbours_Å": "O 1.97, P 2.05, O 2.06, O 2.39", "guest's_Bader_charge_e": 0.61, "cell's_moment_μB": 1.0, "guest's_Hirshfeld_moment_μB": 0.93, "highest_filled_level": {"over_the_film's_valence_edge_eV": 4.08, "share_on_the_guest": 0.84}, "lowest_empty_level": {"over_the_film's_valence_edge_eV": 5.75, "share_on_the_guest": 0.79}, "atoms_within_3.6_Å_of_the_guest_xyz": "O 0.04 0.92 1.74; P -0.25 -1.88 0.79; O -0.36 -0.47 -1.98; O 0.57 2.09 -1.02; P -1.45 -1.39 -2.47; O 1.03 -2.85 1.03; Si 0.42 0.37 3.18; O -1.44 -2.59 1.30; Si 1.94 1.79 -1.87; O 2.23 0.26 -2.34; O -2.80 -0.87 -1.70; O -1.28 -2.79 -1.74"}, "cell 2": {"from_its_crystal_eV": 5.38, "charge_correction_in_that_eV": 0.36, "film's_bonds_changed": {"broken": {"P–O": 3}}, "neighbours_Å": "O 1.96, O 1.97, O 1.97, P 2.05", "guest's_Bader_charge_e": 0.93, "cell's_moment_μB": 1.0, "guest's_Hirshfeld_moment_μB": 0.85, "highest_filled_level": {"over_the_film's_valence_edge_eV": 3.33, "share_on_the_guest": 0.59}, "lowest_empty_level": {"over_the_film's_valence_edge_eV": 4.98, "share_on_the_guest": 0.69}, "atoms_within_3.6_Å_of_the_guest_xyz": "O -1.91 -0.36 0.22; O 1.85 -0.21 0.65; O 0.25 -1.64 -1.07; P -0.19 1.94 -0.62; Si -2.41 -1.65 0.98; Si 2.39 0.37 2.01; Si 1.14 -1.72 -2.38; O -1.17 -2.60 1.55; O -0.16 2.79 -1.84"}, "cell 3": {"from_its_crystal_eV": 5.58, "charge_correction_in_that_eV": 0.38, "film's_bonds_changed": {"broken": {"Si–O": 1}}, "neighbours_Å": "O 2.03, O 2.12, Si 2.17, O 2.65", "guest's_Bader_charge_e": -0.2, "cell's_moment_μB": 1.0, "guest's_Hirshfeld_moment_μB": 0.94, "highest_filled_level": {"over_the_film's_valence_edge_eV": 5.3, "share_on_the_guest": 0.82}, "atoms_within_3.6_Å_of_the_guest_xyz": "O 1.20 1.55 0.54; O -1.18 -1.73 -0.33; Si 0.79 -0.53 -1.95; O -1.18 1.12 2.09; P 2.70 1.59 0.41; O 1.68 -1.96 -1.94; O 3.21 0.21 -0.23; O -0.45 -0.93 -3.07; O -2.34 0.85 -2.14; O -2.10 2.53 -0.07; Si -2.41 1.86 1.36; O 1.71 0.43 -2.98; P -1.67 -3.10 -0.53; O 0.51 -0.34 3.54"}}}, "0": {"mean_from_its_crystal_eV": {"r²SCAN": 4.18, "r²SCAN+rVV10": 4.2, "PBEsol": 4.88}, "mean_from_the_free_atom_eV": {"r²SCAN": -2.09, "r²SCAN+rVV10": -2.47, "PBEsol": -2.88, "HSE06": -1.47, "DD-PBE0": -1.01}, "r²SCAN_lowest_sites": {"cell 1": {"from_its_crystal_eV": 4.1, "film's_bonds_changed": {"broken": {"P–O": 1}}, "neighbours_Å": "O 1.91, P 2.21, O 2.25, O 2.28", "guest's_Bader_charge_e": 0.86, "cell's_moment_μB": 2.0, "guest's_Hirshfeld_moment_μB": 1.77, "highest_filled_level": {"over_the_film's_valence_edge_eV": 2.13, "share_on_the_guest": 0.68}, "lowest_empty_level": {"over_the_film's_valence_edge_eV": 3.35, "share_on_the_guest": 0.82}, "atoms_within_3.6_Å_of_the_guest_xyz": "O -0.03 -1.81 -0.63; P 2.12 0.26 -0.56; O -0.89 2.05 0.25; O -2.22 -0.09 0.49; Si -2.16 1.43 1.10; O 2.90 -1.00 0.18; O 2.28 -0.24 -2.07; O -1.03 -1.40 2.75; O 2.87 1.51 -0.31; Si -0.07 -3.30 -0.09; Si -0.09 3.29 -0.52; O -1.75 1.24 2.63; O 0.38 2.80 -1.98; O 1.31 2.03 2.50; Si -3.40 -0.76 -0.42"}, "cell 2": {"from_its_crystal_eV": 4.56, "film's_bonds_changed": {"broken": {"P–O": 1}}, "neighbours_Å": "O 1.93, P 2.11, O 2.39", "guest's_Bader_charge_e": 0.72, "cell's_moment_μB": 2.0, "guest's_Hirshfeld_moment_μB": 1.79, "highest_filled_level": {"over_the_film's_valence_edge_eV": 2.64, "share_on_the_guest": 0.73}, "lowest_empty_level": {"over_the_film's_valence_edge_eV": 3.91, "share_on_the_guest": 0.84}, "atoms_within_3.6_Å_of_the_guest_xyz": "O -0.08 1.25 1.47; P -1.63 0.43 -1.27; O -1.27 -0.97 -1.76; O 1.14 -1.47 1.50; Si -0.65 2.73 1.29; Si 0.91 -2.91 0.70; O -3.09 0.52 -0.67; O 0.83 1.06 -2.96; O 1.71 -2.75 -0.70; O -1.68 1.54 -2.41; O -0.61 -3.38 0.33; Si 2.04 -0.88 2.75"}, "cell 3": {"from_its_crystal_eV": 3.87, "film's_bonds_changed": {"broken": {"Si–O": 1}}, "neighbours_Å": "O 1.98, O 2.08, Si 2.23, O 2.72", "guest's_Bader_charge_e": 0.28, "cell's_moment_μB": 2.0, "guest's_Hirshfeld_moment_μB": 1.83, "highest_filled_level": {"over_the_film's_valence_edge_eV": 2.87, "share_on_the_guest": 0.74}, "lowest_empty_level": {"over_the_film's_valence_edge_eV": 4.2, "share_on_the_guest": 0.82}, "atoms_within_3.6_Å_of_the_guest_xyz": "O 1.17 1.52 0.48; O -1.09 -1.76 -0.28; Si 0.84 -0.58 -1.99; O -1.18 1.08 2.20; O -2.16 0.80 -1.96; O -1.99 2.43 0.04; P 2.70 1.58 0.43; O 1.69 -1.99 -1.80; O 3.18 0.17 -0.15; O -0.43 -0.96 -3.01; Si -2.42 1.86 1.50; O 1.74 0.40 -2.93; P -1.63 -3.12 -0.46; Si -2.20 2.37 -1.57; Si -1.92 -0.39 -3.02"}}}, "+1": {"mean_from_its_crystal_eV": {"r²SCAN": 4.29, "r²SCAN+rVV10": 4.27, "PBEsol": 5.62}, "mean_from_the_free_atom_eV": {"r²SCAN": -1.98, "r²SCAN+rVV10": -2.4, "PBEsol": -2.15, "HSE06": -1.87, "DD-PBE0": -2.29}, "r²SCAN_lowest_sites": {"cell 1": {"from_its_crystal_eV": 4.26, "charge_correction_in_that_eV": 0.39, "film's_bonds_changed": "none", "neighbours_Å": "O 2.18, O 2.42, O 2.67", "guest's_Bader_charge_e": 0.81, "cell's_moment_μB": 3.0, "guest's_Hirshfeld_moment_μB": 2.76, "highest_filled_level": {"over_the_film's_valence_edge_eV": 2.29, "share_on_the_guest": 0.89}, "lowest_empty_level": {"over_the_film's_valence_edge_eV": 3.99, "share_on_the_guest": 0.81}, "atoms_within_3.6_Å_of_the_guest_xyz": "O 0.54 2.00 -0.67; O -0.86 -2.12 0.78; O 2.42 -1.09 0.32; O -1.94 -0.19 2.04; O -1.49 -1.88 -1.65; O 2.02 0.87 1.95; Si -1.37 -1.71 2.29; Si -1.46 -2.99 -0.47; Si -2.92 0.96 1.46; O -0.85 0.12 -3.29; O -3.36 0.67 -0.09; Si 3.17 -0.15 1.44; O -2.04 2.32 1.63; P 0.53 3.01 -1.75"}, "cell 2": {"from_its_crystal_eV": 4.32, "charge_correction_in_that_eV": 0.38, "film's_bonds_changed": "none", "neighbours_Å": "O 2.18, O 2.27, O 2.61", "guest's_Bader_charge_e": 0.8, "cell's_moment_μB": 3.0, "guest's_Hirshfeld_moment_μB": 2.76, "highest_filled_level": {"over_the_film's_valence_edge_eV": 2.34, "share_on_the_guest": 0.86}, "lowest_empty_level": {"over_the_film's_valence_edge_eV": 3.85, "share_on_the_guest": 0.87}, "atoms_within_3.6_Å_of_the_guest_xyz": "O -1.40 -0.28 -1.65; O 1.03 0.49 1.96; O -2.06 -1.20 1.05; O -1.18 2.49 -0.33; O -0.71 -2.76 -0.57; O 0.72 2.12 -2.14; Si 0.19 -0.10 3.28; Si -2.14 -2.54 0.15; Si -2.60 -0.07 2.09; Si -0.75 2.70 -1.89; O -2.89 1.27 1.26; O -1.37 0.17 3.12; Si 2.58 1.09 2.00; P -2.21 0.40 -2.69"}, "cell 3": {"from_its_crystal_eV": 4.29, "charge_correction_in_that_eV": 0.4, "film's_bonds_changed": "none", "neighbours_Å": "O 2.12, O 2.26, O 2.68, O 2.68", "guest's_Bader_charge_e": 0.8, "cell's_moment_μB": 3.0, "guest's_Hirshfeld_moment_μB": 2.74, "highest_filled_level": {"over_the_film's_valence_edge_eV": 2.39, "share_on_the_guest": 0.88}, "lowest_empty_level": {"over_the_film's_valence_edge_eV": 3.93, "share_on_the_guest": 0.8}, "atoms_within_3.6_Å_of_the_guest_xyz": "O -0.34 0.12 2.09; O 0.14 -0.42 -2.21; O 0.29 2.63 0.43; O 2.14 1.01 -1.27; O -0.84 -2.78 0.41; Si 1.27 0.75 -2.63; O -2.92 -1.21 0.85; P -0.42 -0.95 3.11; O -2.26 2.39 -0.13; Si -1.15 -1.16 -2.96; O -2.55 -0.91 -2.17; Si -2.11 -2.50 1.37; Si -1.17 3.33 0.58"}}}, "+2": {"mean_from_its_crystal_eV": {"r²SCAN": 5.6, "r²SCAN+rVV10": 5.52, "PBEsol": 6.76}, "mean_from_the_free_atom_eV": {"r²SCAN": -0.68, "r²SCAN+rVV10": -1.15, "PBEsol": -1.0, "HSE06": -0.85, "DD-PBE0": -1.62}, "r²SCAN_lowest_sites": {"cell 1": {"from_its_crystal_eV": 5.74, "charge_correction_in_that_eV": 1.54, "film's_bonds_changed": {"broken": {"Si–O": 1}, "made": {"Si–O": 1}}, "neighbours_Å": "O 1.98, O 2.10, O 2.56", "guest's_Bader_charge_e": 1.33, "cell's_moment_μB": 4.0, "guest's_Hirshfeld_moment_μB": 3.39, "highest_filled_level": {"over_the_film's_valence_edge_eV": -0.05, "share_on_the_guest": 0.9}, "lowest_empty_level": {"over_the_film's_valence_edge_eV": 1.55, "share_on_the_guest": 0.79}, "atoms_within_3.6_Å_of_the_guest_xyz": "O -1.64 -0.49 1.00; O 0.87 1.43 -1.26; O 2.09 0.45 1.41; Si -2.75 0.67 0.76; O -1.85 2.04 1.03; O 2.57 -1.44 -0.25; O -0.39 -2.97 0.33; O 0.33 1.93 2.54; O -1.12 -2.21 -2.04; O -3.33 0.54 -0.76; Si 3.28 -0.58 0.93; P 0.77 2.53 -2.27; Si 1.86 1.46 2.66"}, "cell 2": {"from_its_crystal_eV": 5.87, "charge_correction_in_that_eV": 1.55, "film's_bonds_changed": {"broken": {"Si–O": 1}, "made": {"Si–O": 1}}, "neighbours_Å": "O 2.04, O 2.23, O 2.41, O 2.43, O 2.56", "guest's_Bader_charge_e": 1.4, "cell's_moment_μB": 4.0, "guest's_Hirshfeld_moment_μB": 3.44, "highest_filled_level": {"over_the_film's_valence_edge_eV": -0.6, "share_on_the_guest": 0.89}, "lowest_empty_level": {"over_the_film's_valence_edge_eV": 0.72, "share_on_the_guest": 0.84}, "atoms_within_3.6_Å_of_the_guest_xyz": "O -0.37 0.86 1.81; O 1.27 -0.21 -1.82; O -1.15 -0.71 -2.00; O 0.72 -2.18 0.81; O -2.50 -0.57 0.09; Si 0.10 -0.44 -3.02; Si -2.67 -0.28 -1.51; P 0.10 0.52 3.20; O 3.28 0.35 -0.34; O 0.97 -0.76 3.13; Si 2.92 -0.44 -1.71; Si 0.97 -2.26 2.46"}, "cell 3": {"from_its_crystal_eV": 5.19, "charge_correction_in_that_eV": 1.37, "film's_bonds_changed": {"broken": {"Si–O": 1}, "made": {"Si–O": 1}}, "neighbours_Å": "O 1.91, O 2.07", "guest's_Bader_charge_e": 1.34, "cell's_moment_μB": 4.0, "guest's_Hirshfeld_moment_μB": 3.41, "highest_filled_level": {"over_the_film's_valence_edge_eV": 0.14, "share_on_the_guest": 0.93}, "lowest_empty_level": {"over_the_film's_valence_edge_eV": 1.89, "share_on_the_guest": 0.8}, "atoms_within_3.6_Å_of_the_guest_xyz": "O -0.08 -0.47 -1.85; O -0.12 0.11 2.06; O -0.77 -2.60 0.42; O 0.47 2.86 0.57; O -2.77 -0.99 0.91; Si -1.16 -1.11 -2.86; O -2.06 2.55 -0.03; P -0.28 -0.86 3.19; Si -2.03 -2.32 1.42; O 2.54 1.74 -1.50; O 1.90 -2.83 0.48; O -2.64 -0.95 -2.19"}}}, "+3": {"mean_from_its_crystal_eV": {"r²SCAN": 8.83, "r²SCAN+rVV10": 8.69, "PBEsol": 9.38}, "mean_from_the_free_atom_eV": {"r²SCAN": 2.56, "r²SCAN+rVV10": 2.02, "PBEsol": 1.62, "HSE06": 2.3, "DD-PBE0": 1.66}, "r²SCAN_lowest_sites": {"cell 1": {"from_its_crystal_eV": 9.03, "charge_correction_in_that_eV": 3.37, "film's_bonds_changed": {"broken": {"Si–O": 1}, "made": {"Si–O": 1}}, "neighbours_Å": "O 1.84, O 2.09, O 2.25, O 2.28, O 2.70", "guest's_Bader_charge_e": 1.69, "cell's_moment_μB": 3.0, "guest's_Hirshfeld_moment_μB": 2.4, "highest_filled_level": {"over_the_film's_valence_edge_eV": -2.09, "share_on_the_guest": 0.78}, "lowest_empty_level": {"over_the_film's_valence_edge_eV": -0.71, "share_on_the_guest": 0.69}, "atoms_within_3.6_Å_of_the_guest_xyz": "O -1.65 0.33 0.74; O 0.39 1.86 -0.85; O -0.57 -2.09 0.58; O 2.17 -0.70 -0.10; O -1.18 -1.63 -1.80; O 1.92 1.09 1.66; Si -1.32 -2.85 -0.74; Si 3.05 0.04 1.15; Si -2.89 1.47 0.72; Si -0.78 -2.54 2.17; O 0.38 -1.82 2.98; P 0.40 2.93 -1.92"}, "cell 2": {"from_its_crystal_eV": 9.13, "charge_correction_in_that_eV": 3.17, "film's_bonds_changed": {"broken": {"Si–O": 1}, "made": {"Si–O": 1}}, "neighbours_Å": "O 1.86, O 2.00, O 2.16, O 2.19, O 2.55", "guest's_Bader_charge_e": 1.64, "cell's_moment_μB": 3.0, "guest's_Hirshfeld_moment_μB": 2.4, "highest_filled_level": {"over_the_film's_valence_edge_eV": -1.64, "share_on_the_guest": 0.79}, "lowest_empty_level": {"over_the_film's_valence_edge_eV": -0.54, "share_on_the_guest": 0.71}, "atoms_within_3.6_Å_of_the_guest_xyz": "O -1.28 1.34 -0.05; O 1.10 1.04 1.30; O 1.46 -1.58 0.18; O -1.61 -1.29 -0.73; O -0.40 -0.06 -2.52; O -0.68 -2.44 1.38; Si -1.81 -0.87 -2.29; P 0.67 2.44 1.73; Si 0.92 -2.53 1.51; Si -2.09 2.12 1.17; Si -1.80 -2.67 0.23; O 3.27 0.04 -0.75; O -0.81 2.43 2.19; Si 3.17 -1.34 0.05; O 0.78 3.42 0.54; O 1.41 -1.69 2.79"}, "cell 3": {"from_its_crystal_eV": 8.34, "charge_correction_in_that_eV": 3.19, "film's_bonds_changed": {"broken": {"Si–O": 2}, "made": {"Si–O": 2}}, "neighbours_Å": "O 1.82, O 2.01, O 2.10, O 2.49", "guest's_Bader_charge_e": 1.66, "cell's_moment_μB": 3.0, "guest's_Hirshfeld_moment_μB": 2.41, "highest_filled_level": {"over_the_film's_valence_edge_eV": -1.86, "share_on_the_guest": 0.79}, "lowest_empty_level": {"over_the_film's_valence_edge_eV": -0.53, "share_on_the_guest": 0.72}, "atoms_within_3.6_Å_of_the_guest_xyz": "O -1.29 -1.16 0.53; O 1.64 -1.10 0.38; O 0.99 1.23 -1.38; O -1.42 1.66 1.19; O -0.44 -0.35 -2.76; Si 0.35 1.05 -2.96; Si -1.99 -1.62 1.97; P 2.46 -2.14 -0.39; O 0.94 2.35 2.08; Si -0.50 2.95 1.74; Si 2.45 2.10 -1.28; O 1.49 -3.01 -1.20; Si -2.80 1.11 1.95; O -2.35 -0.24 2.71"}}}}, "doubts": ["Some of these results are doubtful; see the notes after them."], "notes_on_the_results": {"doubts": ["At charge −1, the cells' sites rank quite differently in DD-PBE0 than in r²SCAN, so the mean there is probably too high, and its levels unsure."]}, "run_times": ["the guest's starting places, by geometry alone, 3 runs: 7 s each on 4 vCPUs (AMD EPYC).", "relaxations with a learned potential, and not DFT, 30 runs (111 atoms): 6 to 29 s each on one shared H100.", "relaxations at each charge, in r²SCAN at the searches' cutoff, in our DFT code, 3 runs (111 atoms): 359 to 380 s each on one H200.", "single points in r²SCAN, then r²SCAN+rVV10, then PBEsol, with the search for lower states, in our DFT code, 18 runs (110 to 111 atoms): 50 to 486 s each on 8 vCPUs (AMD EPYC, Intel Xeon).", "single points in HSE06, then DD-PBE0, with the search for lower states, in our DFT code, 18 runs (110 to 111 atoms): 14 to 74 s each on one H200.", "relaxations of the film with the guest taken out, in r²SCAN at the searches' cutoff, in our DFT code, 3 runs (110 atoms): 517 to 708 s each on 4 vCPUs (AMD EPYC, Intel Xeon).", "relaxations at each charge, in r²SCAN at the searches' cutoff, in our DFT code, 6 runs (111 atoms): 283 to 2,656 s each on 4 vCPUs (AMD EPYC, AMD EPYC 9755).", "single points in r²SCAN, with the search for lower states, in our DFT code, 2 runs (110 atoms): 47 to 95 s each on 8 vCPUs (AMD EPYC).", "the free atom in r²SCAN, in our DFT code (1 atoms): 29 s on 8 vCPUs (AMD EPYC).", "the free atom in r²SCAN+rVV10, in our DFT code (1 atoms): 34 s on 8 vCPUs (AMD EPYC).", "the free atom in PBEsol, in our DFT code (1 atoms): 9 s on 8 vCPUs (AMD EPYC).", "the free atom in HSE06, in our DFT code (1 atoms): 70 s on 8 vCPUs (AMD EPYC).", "the free atom in DD-PBE0, in our DFT code (1 atoms): 131 s on 8 vCPUs (AMD EPYC).", "the guest's own crystal, relaxed in r²SCAN, in our DFT code (2 atoms): 16 s on 8 vCPUs (AMD EPYC).", "the guest's own crystal, relaxed in r²SCAN+rVV10, in our DFT code (2 atoms): 17 s on 8 vCPUs (AMD EPYC).", "the guest's own crystal, relaxed in PBEsol, in our DFT code (2 atoms): 9 s on 8 vCPUs (AMD EPYC)."]}